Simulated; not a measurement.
{"material": "amorphous Y₀.₆Al₀.₄O₁.₅ on 4H-SiC", "family": "amorphous insulators on GaN and silicon carbide", "design": {"channel": "4H-SiC", "host": "Y", "guest": "Al", "share": 0.4, "nitrogen": 0}, "what": "one periodic stack of amorphous Y₀.₆Al₀.₄O₁.₅ and 4H-SiC(0001), with two interfaces", "formula": "Al16Y24C120H24O72Si120", "method": "Quenched from the melt with the learned potential PET-MAD, and partly relaxed in r²SCAN with the channel's inner planes held. The barriers use this stack's line-up, HSE06 edges for the channel, and dielectric-dependent PBE0 edges for the vibrating glass. The channel is two mirrored halves, whose backs are capped with hydrogen and face each other across a gap.", "check_against_measurements": {"summary": "Barriers for holes were compared with 18 photoemission values from three groups, mostly of simple oxides on GaN. A change of insulator within one group's values was 0.63 eV off, against 1.03 eV for predicting no change, but among the metal oxides alone it was hardly better than predicting no change. Barriers for electrons failed the same check (1.6 eV off, no better than no change), and oxynitrides, the interface's own dipole and the other properties are unchecked.", "properties": {"barrier for holes": {"bar": "missed, with an error in a change of 0.63 eV, where 0.5 was allowed and predicting no change gives 1.03", "least_change_taken_as_resolved": "0.65 eV"}}, "failed": {"barrier for electrons": "an error in a change of 1.63 eV, against a bar of 0.50 and 1.60 for predicting no change"}}, "known_limit": "Against 12 measured cases on GaN and SiC, ten of this method's conduction edges were within about 0.8 eV, as often high as low. MgO's was about 3 eV too low, and that of an oxide of Al and Ti 1.5 eV too high. So a change in the barrier for electrons between insulators was no better than predicting none.", "caveats": ["By our own rule, a cell is partly crystallised if its cations' strongest Bragg peak is over half a perfect crystal's. Glassy ones have 0.15 to 0.4 of it, and some lie between.", "The hybrid's gaps of these glasses can miss those of real films by about 2 eV either way. Silica's is 9.9 eV against a measured 8.9 (Afanas'ev and Stesmans, 2000), and MgO's barriers on GaN are 2.3 eV for holes and 0.1 for electrons, against a measured 1.2 and 2.8 (Supardan and colleagues, 2019)."], "quench_ps": 13.8, "partly_crystallised": false, "strongest_bragg_peak_of_the_cations": 0.26, "barriers_ev": {"electrons": 0.668, "holes": 2.4}, "r2scan_gap_at_one_k_point_ev": 3.028, "largest_force_left_ev_angstrom": 0.022, "structure_from_learned_potential": {"lattice_angstrom": [[9.228, 5.328, 0.0], [-9.228, 5.328, 0.0], [0.0, 0.0, 44.706]], "sites_fractional": [["Si", 0.0006, 0.5013, 0.6127], ["Si", 0.1689, 0.8369, 0.6126], ["Si", 0.0038, 0.0063, 0.6139], ["Si", 0.167, 0.3352, 0.6146], ["Si", 0.3362, 0.6702, 0.6124], ["Si", 0.3323, 0.169, 0.6142], ["Si", 0.5031, 0.5016, 0.6138], ["Si", 0.6664, 0.8345, 0.6124], ["Si", 0.5025, 0.0034, 0.6138], ["Si", 0.6669, 0.3354, 0.6107], ["Si", 0.8344, 0.6661, 0.6121], ["Si", 0.8339, 0.1699, 0.6144], ["C", 0.1684, 0.6691, 0.5987], ["C", 0.3354, 0.0034, 0.5998], ["C", 0.1679, 0.1706, 0.5993], ["C", 0.3349, 0.5018, 0.6002], ["C", 0.501, 0.8363, 0.5989], ["C", 0.4985, 0.3343, 0.5988], ["C", 0.6677, 0.6679, 0.5989], ["C", 0.8346, 0.0028, 0.5999], ["C", 0.6678, 0.1675, 0.5989], ["C", 0.8355, 0.5015, 0.598], ["C", 0.0016, 0.8368, 0.5996], ["C", 0.0009, 0.3344, 0.5997], ["Si", 0.167, 0.6671, 0.5565], ["Si", 0.3338, 0.0008, 0.557], ["Si", 0.1668, 0.1674, 0.557], ["Si", 0.3334, 0.4999, 0.5571], ["Si", 0.5, 0.834, 0.5566], ["Si", 0.4991, 0.3333, 0.5567], ["Si", 0.6665, 0.6666, 0.5566], ["Si", 0.8337, 0.0008, 0.5571], ["Si", 0.6668, 0.1663, 0.5567], ["Si", 0.8339, 0.5003, 0.5562], ["Si", 0.0004, 0.8343, 0.5569], ["Si", 0.0001, 0.3331, 0.5571], ["C", 0.1667, 0.5, 0.5427], ["C", 0.3333, 0.8333, 0.5427], ["C", 0.1667, 1.0, 0.5427], ["C", 0.3333, 0.3333, 0.5427], ["C", 0.5, 0.6667, 0.5427], ["C", 0.5, 0.1667, 0.5427], ["C", 0.6667, 0.5, 0.5427], ["C", 0.8333, 0.8333, 0.5427], ["C", 0.6667, 1.0, 0.5427], ["C", 0.8333, 0.3333, 0.5427], ["C", 0.0, 0.6667, 0.5427], ["C", 0.0, 0.1667, 0.5427], ["Si", 0.1667, 0.5, 0.5003], ["Si", 0.3333, 0.8333, 0.5003], ["Si", 0.1667, 1.0, 0.5003], ["Si", 0.3333, 0.3333, 0.5003], ["Si", 0.5, 0.6667, 0.5003], ["Si", 0.5, 0.1667, 0.5003], ["Si", 0.6667, 0.5, 0.5003], ["Si", 0.8333, 0.8333, 0.5003], ["Si", 0.6667, 1.0, 0.5003], ["Si", 0.8333, 0.3333, 0.5003], ["Si", 0.0, 0.6667, 0.5003], ["Si", 0.0, 0.1667, 0.5003], ["C", 0.1667, 0.6667, 0.4862], ["C", 0.3333, 0.0, 0.4862], ["C", 0.1667, 0.1667, 0.4862], ["C", 0.3333, 0.5, 0.4862], ["C", 0.5, 0.8333, 0.4862], ["C", 0.5, 0.3333, 0.4862], ["C", 0.6667, 0.6667, 0.4862], ["C", 0.8333, 0.0, 0.4862], ["C", 0.6667, 0.1667, 0.4862], ["C", 0.8333, 0.5, 0.4862], ["C", 0.0, 0.8333, 0.4862], ["C", 0.0, 0.3333, 0.4862], ["Si", 0.1667, 0.6667, 0.444], ["Si", 0.3333, 0.0, 0.444], ["Si", 0.1667, 0.1667, 0.444], ["Si", 0.3333, 0.5, 0.444], ["Si", 0.5, 0.8333, 0.444], ["Si", 0.5, 0.3333, 0.444], ["Si", 0.6667, 0.6667, 0.444], ["Si", 0.8333, 0.0, 0.444], ["Si", 0.6667, 0.1667, 0.444], ["Si", 0.8333, 0.5, 0.444], ["Si", 0.0, 0.8333, 0.444], ["Si", 0.0, 0.3333, 0.444], ["C", 1.0, 0.5, 0.4301], ["C", 0.1667, 0.8333, 0.4301], ["C", 0.0, 0.0, 0.4301], ["C", 0.1667, 0.3333, 0.4301], ["C", 0.3333, 0.6667, 0.4301], ["C", 0.3333, 0.1667, 0.4301], ["C", 0.5, 0.5, 0.4301], ["C", 0.6667, 0.8333, 0.4301], ["C", 0.5, 1.0, 0.4301], ["C", 0.6667, 0.3333, 0.4301], ["C", 0.8333, 0.6667, 0.4301], ["C", 0.8333, 0.1667, 0.4301], ["Si", 1.0, 0.5, 0.3877], ["Si", 0.1667, 0.8333, 0.3877], ["Si", 0.0, 0.0, 0.3877], ["Si", 0.1667, 0.3333, 0.3877], ["Si", 0.3333, 0.6667, 0.3877], ["Si", 0.3333, 0.1667, 0.3877], ["Si", 0.5, 0.5, 0.3877], ["Si", 0.6667, 0.8333, 0.3877], ["Si", 0.5, 1.0, 0.3877], ["Si", 0.6667, 0.3333, 0.3877], ["Si", 0.8333, 0.6667, 0.3877], ["Si", 0.8333, 0.1667, 0.3877], ["C", 0.1667, 0.6667, 0.3736], ["C", 0.3333, 0.0, 0.3736], ["C", 0.1667, 0.1667, 0.3736], ["C", 0.3333, 0.5, 0.3736], ["C", 0.5, 0.8333, 0.3736], ["C", 0.5, 0.3333, 0.3736], ["C", 0.6667, 0.6667, 0.3736], ["C", 0.8333, 0.0, 0.3736], ["C", 0.6667, 0.1667, 0.3736], ["C", 0.8333, 0.5, 0.3736], ["C", 0.0, 0.8333, 0.3736], ["C", 0.0, 0.3333, 0.3736], ["H", 0.1667, 0.6667, 0.3497], ["H", 0.3333, 0.0, 0.3497], ["H", 0.1667, 0.1667, 0.3497], ["H", 0.3333, 0.5, 0.3497], ["H", 0.5, 0.8333, 0.3497], ["H", 0.5, 0.3333, 0.3497], ["H", 0.6667, 0.6667, 0.3497], ["H", 0.8333, 0.0, 0.3497], ["H", 0.6667, 0.1667, 0.3497], ["H", 0.8333, 0.5, 0.3497], ["H", 0.0, 0.8333, 0.3497], ["H", 0.0, 0.3333, 0.3497], ["Si", 0.0025, 0.5019, 0.9989], ["Si", 0.1669, 0.8344, 0.9987], ["Si", 0.997, 0.9986, 0.0], ["Si", 0.1607, 0.3315, 0.0014], ["Si", 0.3343, 0.6676, 1.0], ["Si", 0.3287, 0.1669, 0.0003], ["Si", 0.4971, 0.4995, 0.0011], ["Si", 0.6694, 0.8356, 0.9991], ["Si", 0.5044, 0.0092, 0.9995], ["Si", 0.6628, 0.3366, 0.0002], ["Si", 0.834, 0.669, 0.9985], ["Si", 0.8318, 0.1751, 0.9993], ["C", 0.1679, 0.668, 0.0135], ["C", 0.3336, 0.0021, 0.0132], ["C", 0.1622, 0.1654, 0.0142], ["C", 0.3304, 0.4996, 0.0143], ["C", 0.5016, 0.8369, 0.0125], ["C", 0.4967, 0.3338, 0.0148], ["C", 0.666, 0.6677, 0.0135], ["C", 0.8324, 0.0045, 0.013], ["C", 0.6672, 0.1725, 0.0146], ["C", 0.8341, 0.5022, 0.0125], ["C", 0.9997, 0.8342, 0.0138], ["C", 0.9984, 0.3355, 0.0146], ["Si", 0.1668, 0.6667, 0.0559], ["Si", 0.3334, 0.0003, 0.0559], ["Si", 0.1657, 0.166, 0.0565], ["Si", 0.3326, 0.5, 0.0566], ["Si", 0.5003, 0.834, 0.0558], ["Si", 0.4994, 0.3332, 0.0567], ["Si", 0.6669, 0.667, 0.056], ["Si", 0.8331, 0.0009, 0.0559], ["Si", 0.6669, 0.1678, 0.0565], ["Si", 0.8338, 0.5006, 0.0556], ["Si", 0.9999, 0.8333, 0.056], ["Si", 0.9995, 0.3338, 0.0565], ["C", 0.1667, 0.5, 0.0703], ["C", 0.3333, 0.8333, 0.0703], ["C", 0.1667, 1.0, 0.0703], ["C", 0.3333, 0.3333, 0.0703], ["C", 0.5, 0.6667, 0.0703], ["C", 0.5, 0.1667, 0.0703], ["C", 0.6667, 0.5, 0.0703], ["C", 0.8333, 0.8333, 0.0703], ["C", 0.6667, 1.0, 0.0703], ["C", 0.8333, 0.3333, 0.0703], ["C", 0.0, 0.6667, 0.0703], ["C", 0.0, 0.1667, 0.0703], ["Si", 0.1667, 0.5, 0.1126], ["Si", 0.3333, 0.8333, 0.1126], ["Si", 0.1667, 1.0, 0.1126], ["Si", 0.3333, 0.3333, 0.1126], ["Si", 0.5, 0.6667, 0.1126], ["Si", 0.5, 0.1667, 0.1126], ["Si", 0.6667, 0.5, 0.1126], ["Si", 0.8333, 0.8333, 0.1126], ["Si", 0.6667, 1.0, 0.1126], ["Si", 0.8333, 0.3333, 0.1126], ["Si", 0.0, 0.6667, 0.1126], ["Si", 0.0, 0.1667, 0.1126], ["C", 0.1667, 0.6667, 0.1267], ["C", 0.3333, 0.0, 0.1267], ["C", 0.1667, 0.1667, 0.1267], ["C", 0.3333, 0.5, 0.1267], ["C", 0.5, 0.8333, 0.1267], ["C", 0.5, 0.3333, 0.1267], ["C", 0.6667, 0.6667, 0.1267], ["C", 0.8333, 0.0, 0.1267], ["C", 0.6667, 0.1667, 0.1267], ["C", 0.8333, 0.5, 0.1267], ["C", 0.0, 0.8333, 0.1267], ["C", 0.0, 0.3333, 0.1267], ["Si", 0.1667, 0.6667, 0.169], ["Si", 0.3333, 0.0, 0.169], ["Si", 0.1667, 0.1667, 0.169], ["Si", 0.3333, 0.5, 0.169], ["Si", 0.5, 0.8333, 0.169], ["Si", 0.5, 0.3333, 0.169], ["Si", 0.6667, 0.6667, 0.169], ["Si", 0.8333, 0.0, 0.169], ["Si", 0.6667, 0.1667, 0.169], ["Si", 0.8333, 0.5, 0.169], ["Si", 0.0, 0.8333, 0.169], ["Si", 0.0, 0.3333, 0.169], ["C", 1.0, 0.5, 0.1829], ["C", 0.1667, 0.8333, 0.1829], ["C", 0.0, 0.0, 0.1829], ["C", 0.1667, 0.3333, 0.1829], ["C", 0.3333, 0.6667, 0.1829], ["C", 0.3333, 0.1667, 0.1829], ["C", 0.5, 0.5, 0.1829], ["C", 0.6667, 0.8333, 0.1829], ["C", 0.5, 1.0, 0.1829], ["C", 0.6667, 0.3333, 0.1829], ["C", 0.8333, 0.6667, 0.1829], ["C", 0.8333, 0.1667, 0.1829], ["Si", 1.0, 0.5, 0.2253], ["Si", 0.1667, 0.8333, 0.2253], ["Si", 0.0, 0.0, 0.2253], ["Si", 0.1667, 0.3333, 0.2253], ["Si", 0.3333, 0.6667, 0.2253], ["Si", 0.3333, 0.1667, 0.2253], ["Si", 0.5, 0.5, 0.2253], ["Si", 0.6667, 0.8333, 0.2253], ["Si", 0.5, 1.0, 0.2253], ["Si", 0.6667, 0.3333, 0.2253], ["Si", 0.8333, 0.6667, 0.2253], ["Si", 0.8333, 0.1667, 0.2253], ["C", 0.1667, 0.6667, 0.2394], ["C", 0.3333, 0.0, 0.2394], ["C", 0.1667, 0.1667, 0.2394], ["C", 0.3333, 0.5, 0.2394], ["C", 0.5, 0.8333, 0.2394], ["C", 0.5, 0.3333, 0.2394], ["C", 0.6667, 0.6667, 0.2394], ["C", 0.8333, 0.0, 0.2394], ["C", 0.6667, 0.1667, 0.2394], ["C", 0.8333, 0.5, 0.2394], ["C", 0.0, 0.8333, 0.2394], ["C", 0.0, 0.3333, 0.2394], ["H", 0.1667, 0.6667, 0.2633], ["H", 0.3333, 0.0, 0.2633], ["H", 0.1667, 0.1667, 0.2633], ["H", 0.3333, 0.5, 0.2633], ["H", 0.5, 0.8333, 0.2633], ["H", 0.5, 0.3333, 0.2633], ["H", 0.6667, 0.6667, 0.2633], ["H", 0.8333, 0.0, 0.2633], ["H", 0.6667, 0.1667, 0.2633], ["H", 0.8333, 0.5, 0.2633], ["H", 0.0, 0.8333, 0.2633], ["H", 0.0, 0.3333, 0.2633], ["O", 0.4583, 0.7654, 0.7323], ["Y", 0.6893, 0.795, 0.8714], ["O", 0.1521, 0.332, 0.9638], ["O", 0.1672, 0.1594, 0.7076], ["O", 0.5122, 0.6884, 0.9042], ["Y", 0.9519, 0.9585, 0.7418], ["O", 0.8243, 0.4289, 0.7079], ["O", 0.1665, 0.8273, 0.963], ["O", 0.6587, 0.8298, 0.6492], ["Y", 0.5782, 0.0682, 0.828], ["O", 0.3802, 0.3241, 0.8599], ["O", 0.0109, 0.8367, 0.7051], ["Y", 0.5669, 0.6404, 0.7512], ["O", 0.3312, 0.6804, 0.6499], ["Al", 0.8501, 0.4526, 0.8838], ["O", 0.7414, 0.0222, 0.8553], ["O", 0.4597, 0.3623, 0.7555], ["Al", 0.0357, 0.3576, 0.8387], ["Al", 0.8368, 0.829, 0.9442], ["O", 0.6778, 0.6566, 0.7091], ["O", 0.6067, 0.2277, 0.7579], ["O", 0.4955, 0.2741, 0.6987], ["Y", 0.8566, 0.3112, 0.7643], ["O", 0.302, 0.4802, 0.7203], ["Al", 0.1658, 0.6659, 0.6631], ["O", 0.478, 0.1176, 0.8643], ["O", 0.1426, 0.6019, 0.7566], ["Y", 0.1338, 0.1359, 0.9269], ["O", 0.5669, 0.0289, 0.7093], ["Y", 0.0483, 0.849, 0.8654], ["O", 0.0579, 0.2044, 0.843], ["O", 0.9794, 0.2038, 0.9106], ["Y", 0.9938, 0.1977, 0.6881], ["O", 0.8657, 0.8546, 0.9055], ["Al", 0.2293, 0.2168, 0.8364], ["O", 0.5749, 0.2766, 0.8165], ["O", 0.1841, 0.4942, 0.9185], ["Y", 0.5221, 0.9806, 0.7559], ["O", 0.0134, 0.8059, 0.7644], ["O", 0.6858, 0.8374, 0.9618], ["O", 0.1733, 0.8287, 0.65], ["Y", 0.6787, 0.2051, 0.6807], ["O", 0.8342, 0.1779, 0.6515], ["Al", 0.6645, 0.1992, 0.9382], ["O", 0.3905, 0.9065, 0.799], ["Y", 0.2011, 0.3275, 0.7626], ["O", 0.0237, 0.3787, 0.7996], ["Y", 0.8531, 0.6901, 0.7999], ["Y", 0.8831, 0.0277, 0.8123], ["Al", 0.3129, 0.482, 0.9451], ["O", 0.8633, 0.8352, 0.8378], ["O", 0.4755, 0.4807, 0.9642], ["O", 0.1672, 0.3338, 0.6517], ["Y", 0.2054, 0.9582, 0.7904], ["O", 0.015, 0.4973, 0.9623], ["O", 0.1933, 0.5206, 0.8469], ["Al", 0.2729, 0.6251, 0.7296], ["O", 0.8338, 0.6819, 0.9622], ["O", 0.8826, 0.3219, 0.8612], ["Y", 0.3399, 0.3573, 0.6825], ["O", 0.3454, 0.6564, 0.9627], ["O", 0.8333, 0.2063, 0.9629], ["O", 0.3191, 0.1774, 0.9639], ["O", 0.3425, 0.8679, 0.907], ["O", 0.9922, 0.6352, 0.8885], ["Al", 0.447, 0.5225, 0.812], ["Al", 0.4623, 0.2195, 0.7362], ["O", 0.8336, 0.3436, 0.9162], ["Y", 0.5151, 0.8422, 0.6824], ["O", 0.0743, 0.0938, 0.7793], ["O", 0.5077, 0.4974, 0.6507], ["O", 0.8289, 0.6578, 0.6486], ["O", 0.827, 0.9892, 0.705], ["O", 0.609, 0.5416, 0.7961], ["Al", 0.3813, 0.0471, 0.8984], ["O", 0.991, 0.2613, 0.7362], ["Al", 0.824, 0.1648, 0.8877], ["O", 0.3429, 0.3596, 0.9202], ["Al", 0.5355, 0.3046, 0.8552], ["O", 0.986, 0.9879, 0.9627], ["O", 0.511, 0.0063, 0.6507], ["Y", 0.5164, 0.8582, 0.932], ["O", 0.8078, 0.4945, 0.7728], ["Y", 0.9863, 0.642, 0.7309], ["O", 0.5321, 0.0314, 0.9634], ["O", 0.3291, 0.0352, 0.7419], ["Al", 0.6095, 0.3783, 0.7823], ["Al", 0.9892, 0.3425, 0.9377], ["O", 0.3202, 0.1654, 0.6506], ["O", 0.5047, 0.2033, 0.9196], ["Y", 0.1409, 0.6823, 0.9273], ["Y", 0.2095, 0.6424, 0.8054], ["O", 0.77, 0.831, 0.7737], ["O", 0.0775, 0.7465, 0.82], ["O", 0.0148, 0.5148, 0.6493], ["O", 0.3033, 0.3415, 0.807], ["Y", 0.2252, 0.0031, 0.6881], ["O", 0.1882, 0.0381, 0.833], ["O", 0.6379, 0.3303, 0.9635], ["O", 0.5046, 0.6322, 0.8437], ["O", 0.1993, 0.6911, 0.7013], ["Y", 0.6891, 0.4933, 0.6817], ["Y", 0.8369, 0.8335, 0.6761], ["O", 0.201, 0.0195, 0.8973], ["O", 0.0076, 0.0132, 0.6508], ["O", 0.3771, 0.5889, 0.7834], ["O", 0.7268, 0.0894, 0.789], ["Y", 0.3432, 0.5037, 0.8799], ["Al", 0.4687, 0.3187, 0.9434], ["O", 0.6946, 0.4448, 0.87], ["O", 0.6686, 0.3403, 0.6468], ["O", 0.6693, 0.0671, 0.9112]]}, "structure_after_r2scan": {"lattice_angstrom": [[9.228, 5.328, 0.0], [-9.228, 5.328, 0.0], [0.0, 0.0, 44.706]], "sites_fractional": [["Si", 0.9999, 0.4987, 0.6128], ["Si", 0.1685, 0.8342, 0.6128], ["Si", 0.0025, 0.0036, 0.6138], ["Si", 0.1665, 0.3325, 0.6146], ["Si", 0.3359, 0.6673, 0.6121], ["Si", 0.3314, 0.1652, 0.6142], ["Si", 0.5028, 0.4988, 0.614], ["Si", 0.6664, 0.8317, 0.6125], ["Si", 0.5018, 0.0003, 0.6136], ["Si", 0.6664, 0.3322, 0.6109], ["Si", 0.8334, 0.6627, 0.6121], ["Si", 0.8336, 0.1672, 0.6142], ["C", 0.1679, 0.6669, 0.5987], ["C", 0.3347, 0.0004, 0.5997], ["C", 0.1673, 0.1679, 0.5993], ["C", 0.3347, 0.4993, 0.6003], ["C", 0.501, 0.8336, 0.5989], ["C", 0.4983, 0.3316, 0.599], ["C", 0.6672, 0.6655, 0.599], ["C", 0.8338, 0.0004, 0.5998], ["C", 0.6675, 0.1652, 0.5989], ["C", 0.8347, 0.4987, 0.5981], ["C", 0.001, 0.8341, 0.5999], ["C", 0.0006, 0.3324, 0.5998], ["Si", 0.1668, 0.6667, 0.5566], ["Si", 0.3337, 0.0003, 0.5571], ["Si", 0.1667, 0.167, 0.5571], ["Si", 0.3335, 0.4994, 0.5572], ["Si", 0.5002, 0.8335, 0.5566], ["Si", 0.499, 0.3329, 0.5568], ["Si", 0.6664, 0.6661, 0.5567], ["Si", 0.8336, 0.0004, 0.5571], ["Si", 0.6668, 0.1659, 0.5567], ["Si", 0.8338, 0.4998, 0.5563], ["Si", 0.0003, 0.8338, 0.557], ["Si", 1.0, 0.3327, 0.5572], ["C", 0.1667, 0.5, 0.5427], ["C", 0.3333, 0.8333, 0.5427], ["C", 0.1667, 1.0, 0.5427], ["C", 0.3333, 0.3333, 0.5427], ["C", 0.5, 0.6667, 0.5427], ["C", 0.5, 0.1667, 0.5427], ["C", 0.6667, 0.5, 0.5427], ["C", 0.8333, 0.8333, 0.5427], ["C", 0.6667, 1.0, 0.5427], ["C", 0.8333, 0.3333, 0.5427], ["C", 0.0, 0.6667, 0.5427], ["C", 0.0, 0.1667, 0.5427], ["Si", 0.1667, 0.5, 0.5003], ["Si", 0.3333, 0.8333, 0.5003], ["Si", 0.1667, 1.0, 0.5003], ["Si", 0.3333, 0.3333, 0.5003], ["Si", 0.5, 0.6667, 0.5003], ["Si", 0.5, 0.1667, 0.5003], ["Si", 0.6667, 0.5, 0.5003], ["Si", 0.8333, 0.8333, 0.5003], ["Si", 0.6667, 1.0, 0.5003], ["Si", 0.8333, 0.3333, 0.5003], ["Si", 0.0, 0.6667, 0.5003], ["Si", 0.0, 0.1667, 0.5003], ["C", 0.1667, 0.6667, 0.4862], ["C", 0.3333, 0.0, 0.4862], ["C", 0.1667, 0.1667, 0.4862], ["C", 0.3333, 0.5, 0.4862], ["C", 0.5, 0.8333, 0.4862], ["C", 0.5, 0.3333, 0.4862], ["C", 0.6667, 0.6667, 0.4862], ["C", 0.8333, 0.0, 0.4862], ["C", 0.6667, 0.1667, 0.4862], ["C", 0.8333, 0.5, 0.4862], ["C", 0.0, 0.8333, 0.4862], ["C", 0.0, 0.3333, 0.4862], ["Si", 0.1667, 0.6667, 0.444], ["Si", 0.3333, 0.0, 0.444], ["Si", 0.1667, 0.1667, 0.444], ["Si", 0.3333, 0.5, 0.444], ["Si", 0.5, 0.8333, 0.444], ["Si", 0.5, 0.3333, 0.444], ["Si", 0.6667, 0.6667, 0.444], ["Si", 0.8333, 0.0, 0.444], ["Si", 0.6667, 0.1667, 0.444], ["Si", 0.8333, 0.5, 0.444], ["Si", 0.0, 0.8333, 0.444], ["Si", 0.0, 0.3333, 0.444], ["C", 1.0, 0.5, 0.4301], ["C", 0.1667, 0.8333, 0.4301], ["C", 0.0, 0.0, 0.4301], ["C", 0.1667, 0.3333, 0.4301], ["C", 0.3333, 0.6667, 0.4301], ["C", 0.3333, 0.1667, 0.4301], ["C", 0.5, 0.5, 0.4301], ["C", 0.6667, 0.8333, 0.4301], ["C", 0.5, 1.0, 0.4301], ["C", 0.6667, 0.3333, 0.4301], ["C", 0.8333, 0.6667, 0.4301], ["C", 0.8333, 0.1667, 0.4301], ["Si", 1.0, 0.5, 0.3877], ["Si", 0.1667, 0.8333, 0.3877], ["Si", 0.0, 0.0, 0.3877], ["Si", 0.1667, 0.3333, 0.3877], ["Si", 0.3333, 0.6667, 0.3877], ["Si", 0.3333, 0.1667, 0.3877], ["Si", 0.5, 0.5, 0.3877], ["Si", 0.6667, 0.8333, 0.3877], ["Si", 0.5, 1.0, 0.3877], ["Si", 0.6667, 0.3333, 0.3877], ["Si", 0.8333, 0.6667, 0.3877], ["Si", 0.8333, 0.1667, 0.3877], ["C", 0.1667, 0.6667, 0.3736], ["C", 0.3333, 0.0, 0.3736], ["C", 0.1667, 0.1667, 0.3736], ["C", 0.3333, 0.5, 0.3736], ["C", 0.5, 0.8333, 0.3736], ["C", 0.5, 0.3333, 0.3736], ["C", 0.6667, 0.6667, 0.3736], ["C", 0.8333, 0.0, 0.3736], ["C", 0.6667, 0.1667, 0.3736], ["C", 0.8333, 0.5, 0.3736], ["C", 0.0, 0.8333, 0.3736], ["C", 0.0, 0.3333, 0.3736], ["H", 0.1667, 0.6667, 0.3497], ["H", 0.3333, 0.0, 0.3497], ["H", 0.1667, 0.1667, 0.3497], ["H", 0.3333, 0.5, 0.3497], ["H", 0.5, 0.8333, 0.3497], ["H", 0.5, 0.3333, 0.3497], ["H", 0.6667, 0.6667, 0.3497], ["H", 0.8333, 0.0, 0.3497], ["H", 0.6667, 0.1667, 0.3497], ["H", 0.8333, 0.5, 0.3497], ["H", 0.0, 0.8333, 0.3497], ["H", 0.0, 0.3333, 0.3497], ["Si", 0.0022, 0.4995, 0.999], ["Si", 0.1662, 0.8322, 0.9986], ["Si", 0.9969, 0.9968, 0.0003], ["Si", 0.1606, 0.3294, 0.0014], ["Si", 0.3336, 0.6651, 0.9998], ["Si", 0.3288, 0.1648, 0.0004], ["Si", 0.4971, 0.4974, 0.001], ["Si", 0.6691, 0.8335, 0.9994], ["Si", 0.5042, 0.0067, 0.9993], ["Si", 0.6627, 0.3342, 0.0003], ["Si", 0.8335, 0.6667, 0.9989], ["Si", 0.8316, 0.1727, 0.9995], ["C", 0.1676, 0.6663, 0.0134], ["C", 0.3335, 0.0001, 0.0131], ["C", 0.1625, 0.1639, 0.0141], ["C", 0.3304, 0.4978, 0.0142], ["C", 0.501, 0.8347, 0.0124], ["C", 0.4969, 0.3322, 0.0147], ["C", 0.6653, 0.6654, 0.0136], ["C", 0.8322, 0.0028, 0.0131], ["C", 0.6668, 0.1703, 0.0146], ["C", 0.8338, 0.5001, 0.0125], ["C", 0.9996, 0.8325, 0.0139], ["C", 0.9984, 0.3334, 0.0146], ["Si", 0.1667, 0.6665, 0.0558], ["Si", 0.3334, 0.9999, 0.0557], ["Si", 0.1656, 0.1657, 0.0564], ["Si", 0.3325, 0.4996, 0.0565], ["Si", 0.5001, 0.8336, 0.0557], ["Si", 0.4995, 0.3329, 0.0566], ["Si", 0.6666, 0.6664, 0.056], ["Si", 0.833, 0.0007, 0.0559], ["Si", 0.6667, 0.1674, 0.0564], ["Si", 0.8337, 0.5002, 0.0556], ["Si", 0.0, 0.833, 0.056], ["Si", 0.9994, 0.3333, 0.0565], ["C", 0.1667, 0.5, 0.0703], ["C", 0.3333, 0.8333, 0.0703], ["C", 0.1667, 1.0, 0.0703], ["C", 0.3333, 0.3333, 0.0703], ["C", 0.5, 0.6667, 0.0703], ["C", 0.5, 0.1667, 0.0703], ["C", 0.6667, 0.5, 0.0703], ["C", 0.8333, 0.8333, 0.0703], ["C", 0.6667, 1.0, 0.0703], ["C", 0.8333, 0.3333, 0.0703], ["C", 0.0, 0.6667, 0.0703], ["C", 0.0, 0.1667, 0.0703], ["Si", 0.1667, 0.5, 0.1126], ["Si", 0.3333, 0.8333, 0.1126], ["Si", 0.1667, 1.0, 0.1126], ["Si", 0.3333, 0.3333, 0.1126], ["Si", 0.5, 0.6667, 0.1126], ["Si", 0.5, 0.1667, 0.1126], ["Si", 0.6667, 0.5, 0.1126], ["Si", 0.8333, 0.8333, 0.1126], ["Si", 0.6667, 1.0, 0.1126], ["Si", 0.8333, 0.3333, 0.1126], ["Si", 0.0, 0.6667, 0.1126], ["Si", 0.0, 0.1667, 0.1126], ["C", 0.1667, 0.6667, 0.1267], ["C", 0.3333, 0.0, 0.1267], ["C", 0.1667, 0.1667, 0.1267], ["C", 0.3333, 0.5, 0.1267], ["C", 0.5, 0.8333, 0.1267], ["C", 0.5, 0.3333, 0.1267], ["C", 0.6667, 0.6667, 0.1267], ["C", 0.8333, 0.0, 0.1267], ["C", 0.6667, 0.1667, 0.1267], ["C", 0.8333, 0.5, 0.1267], ["C", 0.0, 0.8333, 0.1267], ["C", 0.0, 0.3333, 0.1267], ["Si", 0.1667, 0.6667, 0.169], ["Si", 0.3333, 0.0, 0.169], ["Si", 0.1667, 0.1667, 0.169], ["Si", 0.3333, 0.5, 0.169], ["Si", 0.5, 0.8333, 0.169], ["Si", 0.5, 0.3333, 0.169], ["Si", 0.6667, 0.6667, 0.169], ["Si", 0.8333, 0.0, 0.169], ["Si", 0.6667, 0.1667, 0.169], ["Si", 0.8333, 0.5, 0.169], ["Si", 0.0, 0.8333, 0.169], ["Si", 0.0, 0.3333, 0.169], ["C", 1.0, 0.5, 0.1829], ["C", 0.1667, 0.8333, 0.1829], ["C", 0.0, 0.0, 0.1829], ["C", 0.1667, 0.3333, 0.1829], ["C", 0.3333, 0.6667, 0.1829], ["C", 0.3333, 0.1667, 0.1829], ["C", 0.5, 0.5, 0.1829], ["C", 0.6667, 0.8333, 0.1829], ["C", 0.5, 1.0, 0.1829], ["C", 0.6667, 0.3333, 0.1829], ["C", 0.8333, 0.6667, 0.1829], ["C", 0.8333, 0.1667, 0.1829], ["Si", 1.0, 0.5, 0.2253], ["Si", 0.1667, 0.8333, 0.2253], ["Si", 0.0, 0.0, 0.2253], ["Si", 0.1667, 0.3333, 0.2253], ["Si", 0.3333, 0.6667, 0.2253], ["Si", 0.3333, 0.1667, 0.2253], ["Si", 0.5, 0.5, 0.2253], ["Si", 0.6667, 0.8333, 0.2253], ["Si", 0.5, 1.0, 0.2253], ["Si", 0.6667, 0.3333, 0.2253], ["Si", 0.8333, 0.6667, 0.2253], ["Si", 0.8333, 0.1667, 0.2253], ["C", 0.1667, 0.6667, 0.2394], ["C", 0.3333, 0.0, 0.2394], ["C", 0.1667, 0.1667, 0.2394], ["C", 0.3333, 0.5, 0.2394], ["C", 0.5, 0.8333, 0.2394], ["C", 0.5, 0.3333, 0.2394], ["C", 0.6667, 0.6667, 0.2394], ["C", 0.8333, 0.0, 0.2394], ["C", 0.6667, 0.1667, 0.2394], ["C", 0.8333, 0.5, 0.2394], ["C", 0.0, 0.8333, 0.2394], ["C", 0.0, 0.3333, 0.2394], ["H", 0.1667, 0.6667, 0.2633], ["H", 0.3333, 0.0, 0.2633], ["H", 0.1667, 0.1667, 0.2633], ["H", 0.3333, 0.5, 0.2633], ["H", 0.5, 0.8333, 0.2633], ["H", 0.5, 0.3333, 0.2633], ["H", 0.6667, 0.6667, 0.2633], ["H", 0.8333, 0.0, 0.2633], ["H", 0.6667, 0.1667, 0.2633], ["H", 0.8333, 0.5, 0.2633], ["H", 0.0, 0.8333, 0.2633], ["H", 0.0, 0.3333, 0.2633], ["O", 0.4617, 0.754, 0.7318], ["Y", 0.6916, 0.7817, 0.8719], ["O", 0.152, 0.3285, 0.9638], ["O", 0.1666, 0.1502, 0.7072], ["O", 0.5111, 0.6807, 0.9043], ["Y", 0.9469, 0.9406, 0.7418], ["O", 0.8223, 0.4187, 0.7076], ["O", 0.1653, 0.8243, 0.9628], ["O", 0.6607, 0.8251, 0.6494], ["Y", 0.5786, 0.0549, 0.8282], ["O", 0.3833, 0.3148, 0.8591], ["O", 0.016, 0.8298, 0.7049], ["Y", 0.5669, 0.625, 0.7515], ["O", 0.331, 0.6762, 0.6496], ["Al", 0.8543, 0.4434, 0.8835], ["O", 0.7431, 0.0097, 0.8555], ["O", 0.4677, 0.3555, 0.755], ["Al", 0.037, 0.3436, 0.8384], ["Al", 0.8365, 0.826, 0.945], ["O", 0.6946, 0.6523, 0.711], ["O", 0.6073, 0.2142, 0.7578], ["O", 0.4945, 0.263, 0.6985], ["Y", 0.8559, 0.2985, 0.7645], ["O", 0.3044, 0.47, 0.7205], ["Al", 0.1662, 0.6617, 0.6629], ["O", 0.479, 0.1072, 0.8642], ["O", 0.1456, 0.5928, 0.7562], ["Y", 0.1355, 0.1281, 0.9271], ["O", 0.5534, 0.0171, 0.7089], ["Y", 0.0566, 0.8397, 0.8643], ["O", 0.0596, 0.1911, 0.843], ["O", 0.9808, 0.1963, 0.911], ["Y", 0.9925, 0.1878, 0.6875], ["O", 0.8629, 0.8487, 0.9065], ["Al", 0.2314, 0.2052, 0.8359], ["O", 0.5754, 0.2622, 0.8162], ["O", 0.184, 0.4879, 0.9183], ["Y", 0.5252, 0.9677, 0.7558], ["O", 0.0118, 0.7916, 0.7644], ["O", 0.6854, 0.8342, 0.9622], ["O", 0.1742, 0.8248, 0.6502], ["Y", 0.6754, 0.1955, 0.6806], ["O", 0.8333, 0.1722, 0.6514], ["Al", 0.6676, 0.1951, 0.9384], ["O", 0.3923, 0.8946, 0.7985], ["Y", 0.1971, 0.3156, 0.7622], ["O", 0.0252, 0.3631, 0.7991], ["Y", 0.8541, 0.6761, 0.8003], ["Y", 0.8825, 0.0125, 0.8122], ["Al", 0.3131, 0.4772, 0.945], ["O", 0.8671, 0.8227, 0.8383], ["O", 0.475, 0.4768, 0.9641], ["O", 0.1669, 0.3295, 0.6517], ["Y", 0.2069, 0.9454, 0.7894], ["O", 0.0167, 0.4932, 0.9624], ["O", 0.1942, 0.5068, 0.8462], ["Al", 0.2754, 0.6157, 0.729], ["O", 0.8324, 0.6782, 0.9626], ["O", 0.8852, 0.3098, 0.8613], ["Y", 0.338, 0.3461, 0.6819], ["O", 0.344, 0.6523, 0.9625], ["O", 0.833, 0.2029, 0.9631], ["O", 0.3201, 0.1743, 0.9639], ["O", 0.3439, 0.8614, 0.9071], ["O", 0.9955, 0.6266, 0.888], ["Al", 0.4469, 0.5081, 0.8123], ["Al", 0.4651, 0.2095, 0.7361], ["O", 0.8367, 0.3399, 0.9165], ["Y", 0.5128, 0.8341, 0.6817], ["O", 0.0696, 0.0811, 0.7785], ["O", 0.5074, 0.4931, 0.651], ["O", 0.8268, 0.6516, 0.6486], ["O", 0.8246, 0.9804, 0.7054], ["O", 0.61, 0.5277, 0.7968], ["Al", 0.3833, 0.0408, 0.8986], ["O", 0.9912, 0.2573, 0.7351], ["Al", 0.8259, 0.1525, 0.8877], ["O", 0.3435, 0.3537, 0.92], ["Al", 0.538, 0.2938, 0.8547], ["O", 0.986, 0.9853, 0.963], ["O", 0.5098, 0.0004, 0.6506], ["Y", 0.5181, 0.8527, 0.9322], ["O", 0.8084, 0.4813, 0.7728], ["Y", 0.986, 0.6304, 0.7304], ["O", 0.5334, 0.0269, 0.9632], ["O", 0.3271, 0.027, 0.742], ["Al", 0.6114, 0.3666, 0.7822], ["Al", 0.9906, 0.3368, 0.938], ["O", 0.319, 0.1588, 0.6507], ["O", 0.5057, 0.1979, 0.9195], ["Y", 0.1413, 0.6764, 0.9278], ["Y", 0.2127, 0.6301, 0.8049], ["O", 0.77, 0.8171, 0.7748], ["O", 0.0814, 0.7356, 0.8196], ["O", 0.0142, 0.5119, 0.6493], ["O", 0.3032, 0.3272, 0.8061], ["Y", 0.2326, 0.9971, 0.6888], ["O", 0.1912, 0.0273, 0.8319], ["O", 0.638, 0.3256, 0.9635], ["O", 0.5054, 0.6205, 0.8438], ["O", 0.2018, 0.6832, 0.7011], ["Y", 0.6892, 0.4859, 0.6818], ["Y", 0.8402, 0.8278, 0.6761], ["O", 0.2029, 0.0125, 0.8968], ["O", 0.0035, 0.0094, 0.6507], ["O", 0.3795, 0.5771, 0.7837], ["O", 0.7264, 0.0752, 0.789], ["Y", 0.3437, 0.4944, 0.8799], ["Al", 0.4703, 0.3141, 0.9434], ["O", 0.6991, 0.4335, 0.8688], ["O", 0.6684, 0.3335, 0.647], ["O", 0.671, 0.0623, 0.9112]]}, "definitions": "The barrier for holes is the channel's valence edge less the insulator's, and that for electrons is the insulator's conduction edge less the channel's. By our own rule, the glass's valence edge passes over one filled level for every 20 anions, which in oxides usually puts it 0.2 to 0.7 eV under the highest, and with nitrogen can put it further. Its conduction edge passes over up to as many empty levels that are spread over fewer than ten atoms.", "run_times": ["r²SCAN and HSE06 on the channel's crystal (8 atoms): 8 s on 16 vCPUs (Intel Xeon).", "melt, quench and vibrations of the glass with PET-MAD, 6 runs (105 atoms): 1,989 to 2,184 s each on 4 vCPUs (AMD EPYC).", "r²SCAN relaxation of the glass in the DFT code, 6 runs (105 atoms): 94 to 702 s each on 16 vCPUs (AMD EPYC, Intel Xeon).", "levels of the glass in the DFT code, once with HSE06 and twice with dielectric-dependent PBE0, 6 runs (105 atoms): 182 to 399 s each on 16 vCPUs (AMD EPYC, Intel Xeon).", "melt and quench of the insulator on the channel with PET-MAD, 10 runs (280 atoms): 709 to 1,714 s each on 16 vCPUs (AMD EPYC, Intel Xeon).", "r²SCAN relaxation of the stack in the DFT code, 10 runs (376 atoms): 167 to 367 s each on 16 vCPUs (AMD EPYC)."]}